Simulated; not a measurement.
{"formula": "KInBr3", "space_group": "P-3", "property": "relaxed structure and formation energy", "method": {"name": "r²SCAN+rVV10", "program": "dft", "known_error": "On compounds with a large volume per atom in our tests, it missed measured formation enthalpies by 0.06 eV per atom and volumes by 1.7% on average. Its competing phases and elements may have used one too. Put on one zero, their energies agreed within 0.13 meV per atom in nine of ten, but about one magnetic run in fifty ended in another state."}, "notes": ["A learned potential took the relaxation's first steps, and DFT finished it. No distortion of lower symmetry was looked for, except any that an order of spins or orbitals brings, so the crystal may be unstable against one.", "The hull is built from a list of measured and predicted phases of these elements, in the same method. Most of those were relaxed by a learned potential and then loosely by DFT, which in a few left the potential's cell as it was.", "A label such as K1 counts that element's sites, in the structure's order.", "The formation energy is relative to bcc K, fcc In and solid Br₂.", "The gap of a halide in r²SCAN+rVV10 is typically 25 to 35% too narrow, by our tests."], "values": {"formation_energy_eV_per_atom": -1.383, "energy_above_hull_meV_per_atom": 0, "cohesive_energy_eV_per_atom": 2.99, "band_gap_eV": 2.8, "gap_is_direct": false, "least_direct_gap_eV": 2.83, "density_g_per_cm3": 3.92, "volume_Å3_per_atom": 33.34, "magnetic_order": "none", "dimensions_of_bonding": 3, "is_polar": false, "nearest_neighbours_Å": {"In–Br": 2.61, "K–Br": 3.24}, "neighbours": {"K1": "6 Br (3 at 3.24 and 3 at 3.29 Å)", "K2": "9 Br (3 at 3.45, 3 at 3.47 and 3 at 3.48 Å) [KBr₉ tricapped trigonal prism]", "In1": "3 Br at 2.61 Å and 1 In at 2.73 Å [InBr₃, with angles of 96°]", "In2": "3 Br at 2.62 Å and 1 In at 2.73 Å [InBr₃, with angles of 95°]", "Br1": "1 In at 2.62 Å and 2 K at 3.24 and 3.47 Å", "Br2": "1 In at 2.61 Å and 3 K (1 at 3.29, 1 at 3.45 and 1 at 3.48 Å)"}, "shortest_distances_of_other_pairs_Å": {"K–In": 3.99}, "lowest_mixture_of_other_formulas": [{"formula": "K3InBr6", "space_group": "P2_1/c", "share_of_atoms": 0.583, "formation_energy_eV_per_atom": -1.605, "structure_is_from": "Alexandria"}, {"formula": "In7Br9", "space_group": "Pa-3", "share_of_atoms": 0.267, "formation_energy_eV_per_atom": -0.812, "structure_is_from": "the Materials Project"}, {"formula": "KInBr4", "space_group": "Pnna", "share_of_atoms": 0.15, "formation_energy_eV_per_atom": -1.342, "structure_is_from": "the Materials Project"}], "energy_above_that_mixture_meV_per_atom": -29}, "structure": {"cell": {"a": 8.469, "c": 10.733}, "sites": [["K", "2c", 0, 0, 0.2379], ["K", "2d", "1/3", "2/3", 0.3714], ["In", "2d", "1/3", "2/3", 0.7428], ["In", "2d", "1/3", "2/3", 0.997], ["Br", "6g", 0.086, 0.3898, 0.1243], ["Br", "6g", 0.0956, 0.3811, 0.6193]], "relaxed_in": "r²SCAN+rVV10", "before_relaxation": {"source": "a calculated one from the Materials Project", "space_group": "P-3", "cell": {"a": 8.604, "c": 10.876}, "sites": [["K", "2c", 0, 0, 0.2372], ["K", "2d", "1/3", "2/3", 0.3745], ["In", "2d", "1/3", "2/3", 0.747], ["In", "2d", "1/3", "2/3", 0.9995], ["Br", "6g", 0.0891, 0.3932, 0.1244], ["Br", "6g", 0.1, 0.3849, 0.6238]]}}, "notes_on_the_results": {"notes": ["Learned potentials relaxed some other structures of this formula and put them higher, and DFT didn't calculate them. The nearest are in space groups R3c and Fm-3m, and are estimated to lie about 80 and 95 meV per atom higher.", "The relaxed crystal is itself among the listed phases, one from the Materials Project, and the Materials Project or the COD lists a sample in its space group.", "No moments survive from a start with parallel spins.", "The band gap is indirect, from Γ to A. At their nearest, the two edges' k-points lie 0.29 Å⁻¹ apart. The least direct gap lies at A."]}, "run_times": {"relaxation_and_ground_state": ["r²SCAN+rVV10 single point, 2 runs (20 atoms): 8 s (72 k-points) and 12 s (18 k-points, spin-polarised) on 16 vCPUs (AMD EPYC).", "r²SCAN+rVV10 relaxation (20 atoms, 18 k-points, 6 steps): 11 s on 16 vCPUs (AMD EPYC).", "r²SCAN+rVV10 single point with band energies, 3 runs (20 atoms, 18 k-points): from 8 s (bands at 14 k-points) to 14 s (bands at 37 k-points) on 16 vCPUs (AMD EPYC), summing to 30 s.", "Together these used 16 vCPU-minutes."]}}